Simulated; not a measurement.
{"formula": "Rb2Ti6O13", "space_group": "C2/m", "property": "infrared spectrum", "method": {"name": "r²SCAN, from the harmonic vibrations at Γ and the Born charges", "program": "dft", "known_error": "In our tests of r²SCAN on 200 measured infrared and Raman lines of 41 crystals, half of the frequencies were within 1.6% and nine in ten within 7%, soft ones worst, but no intensity was compared with a measurement."}, "notes": ["By symmetry, the optical modes are 20Ag + 10Bg, seen in Raman spectra alone; and 10Au + 20Bu, seen in infrared spectra alone.", "Only a few kinds of bond are examined in naming a mode's motion, so it may also stretch others.", "The lines are at their harmonic, transverse frequencies. Stability away from Γ wasn't calculated. Intensities are areas, averaged over directions and for a mole of the formula as it's written. A relative one has the largest as 100, and is null where symmetry forbids the line. Brackets give the direction of the field that is absorbed. Only the main shares of the kinetic energy are given.", "The remaining notes are on the crystal's structure and ground state.", "In a wide-gap oxide of Ti, V, Nb, Ta, Mo or W, the gap in r²SCAN is typically 0 to 15% below the measured edge of absorption, by our tests."], "values": {"infrared_active_lines": 30, "strongest_line_cm-1": 410, "its_intensity_km_per_mol": 6254, "total_intensity_km_per_mol": 37558, "highest_polar_longitudinal_frequency_cm-1": 934, "lines": [{"frequency_cm-1": 71, "symmetry": "Ag", "relative_intensity": null, "raman_active": true, "kinetic_energy": "Rb 91%"}, {"frequency_cm-1": 78, "symmetry": "Bu (⊥ b)", "relative_intensity": 2, "raman_active": false, "kinetic_energy": "Rb 73%"}, {"frequency_cm-1": 92, "symmetry": "Bg", "relative_intensity": null, "raman_active": true, "kinetic_energy": "Rb 88%"}, {"frequency_cm-1": 99, "symmetry": "Ag", "relative_intensity": null, "raman_active": true, "kinetic_energy": "Rb 82%"}, {"frequency_cm-1": 103, "symmetry": "Au (∥ b)", "relative_intensity": 16, "raman_active": false, "kinetic_energy": "Ti 83%"}, {"frequency_cm-1": 116, "symmetry": "Au (∥ b)", "relative_intensity": 1, "raman_active": false, "kinetic_energy": "Rb 70%, Ti 21%"}, {"frequency_cm-1": 118, "symmetry": "Bg", "relative_intensity": null, "raman_active": true, "kinetic_energy": "Ti 90%"}, {"frequency_cm-1": 131, "symmetry": "Ag", "relative_intensity": null, "raman_active": true, "kinetic_energy": "Ti 60%, O 20%, Rb 20%"}, {"frequency_cm-1": 132, "symmetry": "Bu (⊥ b)", "relative_intensity": 2, "raman_active": false, "kinetic_energy": "Rb 70%, O 16%"}, {"frequency_cm-1": 142, "symmetry": "Bu (⊥ b)", "relative_intensity": 4, "raman_active": false, "kinetic_energy": "Ti 65%, O 31%"}, {"frequency_cm-1": 176, "symmetry": "Au (∥ b)", "relative_intensity": 13, "raman_active": false, "kinetic_energy": "Ti 79%, O 21%"}, {"frequency_cm-1": 177, "symmetry": "Bg", "relative_intensity": null, "raman_active": true, "kinetic_energy": "Ti 90%"}, {"frequency_cm-1": 196, "symmetry": "Ag", "relative_intensity": null, "raman_active": true, "kinetic_energy": "Ti 53%, O 44%"}, {"frequency_cm-1": 197, "symmetry": "Bg", "relative_intensity": null, "raman_active": true, "kinetic_energy": "Ti 79%, O 20%"}, {"frequency_cm-1": 219, "symmetry": "Bu (⊥ b)", "relative_intensity": 50, "raman_active": false, "kinetic_energy": "O 59%, Ti 40%"}, {"frequency_cm-1": 228, "symmetry": "Ag", "relative_intensity": null, "raman_active": true, "kinetic_energy": "O 52%, Ti 48%"}, {"frequency_cm-1": 232, "symmetry": "Bg", "relative_intensity": null, "raman_active": true, "kinetic_energy": "O 98%"}, {"frequency_cm-1": 232, "symmetry": "Bu (⊥ b)", "relative_intensity": 64, "raman_active": false, "kinetic_energy": "O 65%, Ti 34%"}, {"frequency_cm-1": 245, "symmetry": "Ag", "relative_intensity": null, "raman_active": true, "kinetic_energy": "Ti 55%, O 44%"}, {"frequency_cm-1": 247, "symmetry": "Au (∥ b)", "relative_intensity": 38, "raman_active": false, "kinetic_energy": "O 77%, Ti 22%"}, {"frequency_cm-1": 250, "symmetry": "Au (∥ b)", "relative_intensity": 1, "raman_active": false, "kinetic_energy": "O 89%"}, {"frequency_cm-1": 252, "symmetry": "Bu (⊥ b)", "relative_intensity": 4, "raman_active": false, "kinetic_energy": "O 51%, Ti 49%"}, {"frequency_cm-1": 275, "symmetry": "Au (∥ b)", "relative_intensity": 38, "raman_active": false, "kinetic_energy": "O 78%, Ti 21%"}, {"frequency_cm-1": 278, "symmetry": "Bg", "relative_intensity": null, "raman_active": true, "kinetic_energy": "O 83%, Ti 17%"}, {"frequency_cm-1": 279, "symmetry": "Ag", "relative_intensity": null, "raman_active": true, "kinetic_energy": "O 56%, Ti 44%"}, {"frequency_cm-1": 284, "symmetry": "Bu (⊥ b)", "relative_intensity": 33, "raman_active": false, "kinetic_energy": "Ti 58%, O 42%"}, {"frequency_cm-1": 297, "symmetry": "Bu (⊥ b)", "relative_intensity": 9, "raman_active": false, "kinetic_energy": "O 79%, Ti 20%"}, {"frequency_cm-1": 298, "symmetry": "Ag", "relative_intensity": null, "raman_active": true, "kinetic_energy": "O 94%"}, {"frequency_cm-1": 302, "symmetry": "Au (∥ b)", "relative_intensity": 0, "raman_active": false, "kinetic_energy": "O 92%"}, {"frequency_cm-1": 307, "symmetry": "Bu (⊥ b)", "relative_intensity": 6, "raman_active": false, "kinetic_energy": "O 75%, Ti 25%"}, {"frequency_cm-1": 307, "symmetry": "Bg", "relative_intensity": null, "raman_active": true, "kinetic_energy": "O 96%"}, {"frequency_cm-1": 319, "symmetry": "Ag", "relative_intensity": null, "raman_active": true, "kinetic_energy": "O 68%, Ti 32%"}, {"frequency_cm-1": 326, "symmetry": "Bu (⊥ b)", "relative_intensity": 9, "raman_active": false, "kinetic_energy": "O 71%, Ti 29%"}, {"frequency_cm-1": 335, "symmetry": "Ag", "relative_intensity": null, "raman_active": true, "kinetic_energy": "O 57%, Ti 43%"}, {"frequency_cm-1": 360, "symmetry": "Ag", "relative_intensity": null, "raman_active": true, "kinetic_energy": "O 58%, Ti 42%", "motion": "stretches Ti–O"}, {"frequency_cm-1": 377, "symmetry": "Ag", "relative_intensity": null, "raman_active": true, "kinetic_energy": "O 56%, Ti 43%"}, {"frequency_cm-1": 381, "symmetry": "Bu (⊥ b)", "relative_intensity": 8, "raman_active": false, "kinetic_energy": "O 87%"}, {"frequency_cm-1": 394, "symmetry": "Ag", "relative_intensity": null, "raman_active": true, "kinetic_energy": "O 93%"}, {"frequency_cm-1": 409, "symmetry": "Bu (⊥ b)", "relative_intensity": 55, "raman_active": false, "kinetic_energy": "O 86%", "motion": "stretches Ti–O"}, {"frequency_cm-1": 410, "symmetry": "Au (∥ b)", "relative_intensity": 100, "raman_active": false, "kinetic_energy": "O 92%", "motion": "stretches Ti–O"}, {"frequency_cm-1": 418, "symmetry": "Bg", "relative_intensity": null, "raman_active": true, "kinetic_energy": "O 92%", "motion": "stretches Ti–O"}, {"frequency_cm-1": 446, "symmetry": "Bu (⊥ b)", "relative_intensity": 1, "raman_active": false, "kinetic_energy": "O 92%"}, {"frequency_cm-1": 457, "symmetry": "Ag", "relative_intensity": null, "raman_active": true, "kinetic_energy": "O 84%, Ti 16%", "motion": "stretches Ti–O"}, {"frequency_cm-1": 458, "symmetry": "Au (∥ b)", "relative_intensity": 0, "raman_active": false, "kinetic_energy": "O 97%", "motion": "stretches Ti–O"}, {"frequency_cm-1": 479, "symmetry": "Bu (⊥ b)", "relative_intensity": 18, "raman_active": false, "kinetic_energy": "O 73%, Ti 27%"}, {"frequency_cm-1": 494, "symmetry": "Bu (⊥ b)", "relative_intensity": 24, "raman_active": false, "kinetic_energy": "O 90%", "motion": "stretches Ti–O"}, {"frequency_cm-1": 506, "symmetry": "Ag", "relative_intensity": null, "raman_active": true, "kinetic_energy": "O 66%, Ti 34%"}, {"frequency_cm-1": 519, "symmetry": "Ag", "relative_intensity": null, "raman_active": true, "kinetic_energy": "O 92%"}, {"frequency_cm-1": 548, "symmetry": "Bg", "relative_intensity": null, "raman_active": true, "kinetic_energy": "O 98%", "motion": "stretches Ti–O"}, {"frequency_cm-1": 574, "symmetry": "Bu (⊥ b)", "relative_intensity": 23, "raman_active": false, "kinetic_energy": "O 66%, Ti 34%", "motion": "stretches Ti–O"}, {"frequency_cm-1": 585, "symmetry": "Au (∥ b)", "relative_intensity": 0, "raman_active": false, "kinetic_energy": "O 99%", "motion": "stretches Ti–O"}, {"frequency_cm-1": 613, "symmetry": "Ag", "relative_intensity": null, "raman_active": true, "kinetic_energy": "O 72%, Ti 28%", "motion": "stretches Ti–O"}, {"frequency_cm-1": 618, "symmetry": "Bg", "relative_intensity": null, "raman_active": true, "kinetic_energy": "O 99%", "motion": "stretches Ti–O"}, {"frequency_cm-1": 629, "symmetry": "Bu (⊥ b)", "relative_intensity": 33, "raman_active": false, "kinetic_energy": "O 96%", "motion": "stretches Ti–O"}, {"frequency_cm-1": 669, "symmetry": "Ag", "relative_intensity": null, "raman_active": true, "kinetic_energy": "O 64%, Ti 36%", "motion": "stretches Ti–O"}, {"frequency_cm-1": 696, "symmetry": "Bu (⊥ b)", "relative_intensity": 38, "raman_active": false, "kinetic_energy": "O 71%, Ti 29%", "motion": "stretches Ti–O"}, {"frequency_cm-1": 745, "symmetry": "Bu (⊥ b)", "relative_intensity": 6, "raman_active": false, "kinetic_energy": "O 90%", "motion": "stretches Ti–O"}, {"frequency_cm-1": 751, "symmetry": "Ag", "relative_intensity": null, "raman_active": true, "kinetic_energy": "O 92%", "motion": "stretches Ti–O"}, {"frequency_cm-1": 840, "symmetry": "Ag", "relative_intensity": null, "raman_active": true, "kinetic_energy": "O 80%, Ti 20%", "motion": "stretches Ti–O"}, {"frequency_cm-1": 901, "symmetry": "Bu (⊥ b)", "relative_intensity": 6, "raman_active": false, "kinetic_energy": "O 83%, Ti 17%", "motion": "stretches Ti–O"}]}, "structure": {"cell": {"a": 15.974, "b": 3.812, "c": 9.123, "beta": 100.49}, "sites": [["Rb", "4i", 0.455, 0, 0.2503], ["Ti", "4i", 0.1144, 0, 0.0953], ["Ti", "4i", 0.1742, 0, 0.4376], ["Ti", "4i", 0.234, 0, 0.78], ["O", "2a", 0, 0, 0], ["O", "4i", 0.0824, 0, 0.2896], ["O", "4i", 0.1393, 0, 0.6155], ["O", "4i", 0.1697, 0, 0.9172], ["O", "4i", 0.2383, 0, 0.2383], ["O", "4i", 0.2963, 0, 0.5718], ["O", "4i", 0.3588, 0, 0.89]], "relaxed_in": "r²SCAN", "starting_structure": "a calculated one from the Materials Project"}, "ground_state": {"method": "r²SCAN", "program": "dft", "energy_above_hull_meV_per_atom": 0, "magnetic_order": "none"}, "notes_on_the_results": {"notes": ["The Born charges, as means over directions and each element's atoms, are 1.33 for Rb, 5.52 for Ti and −2.75 for O. A line's dipole needn't follow from the mean Born charges, since their principal values run from 1.03 to 1.66 for Rb, from 2.69 to 6.89 for Ti and from −7.32 to −1.12 for O."]}, "run_times": {"this_property": ["r²SCAN DFPT Γ-point phonons, permittivity and Born charges with their ground state (21 atoms, 36 k-points, further k-points of its own for the field's response): 49 s on 16 vCPUs (AMD EPYC)."]}}